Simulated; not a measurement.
{"formula": "ScIrGa", "space_group": "Pnma", "property": "electric field gradients and quadrupole couplings", "method": {"name": "r²SCAN", "program": "dft", "known_error": "These runs use's own PAW data, which differ from the ground state's."}, "notes": ["The gradients are for atoms at rest. Vzz is the tensor's principal value of largest size. A coupling is the size of eQVzz/h, for the isotope's tabulated quadrupole moment Q (Stone, IAEA, INDC(NDS)-0833, 2021).", "Spin–orbit coupling is left out, which can move the gradients at and beside Ir. In our tests it moved some heavy elements' by next to nothing, and Bi's in Bi₂Se₃ by over half."], "caution": "Some of these results are doubtful; see the notes after them.", "values": {"sites": {"Sc": {"Vzz_1e21_V_per_m2": 1.5, "asymmetry": 0.33, "isotope": "45Sc", "quadrupole_coupling_size_MHz": 7.98, "highest_NQR_line_MHz": 1.69}, "Ir": {"Vzz_1e21_V_per_m2": 26.8, "asymmetry": 0.57, "Vzz_axis": "at 86° to its shortest bond (to Ga)", "isotope": "191Ir", "quadrupole_coupling_size_MHz": 529, "highest_NQR_line_MHz": 278}, "Ga": {"Vzz_1e21_V_per_m2": 6.14, "asymmetry": 0.61, "isotope": "69Ga", "quadrupole_coupling_size_MHz": 25.4, "highest_NQR_line_MHz": 13.4}}}, "structure": {"cell": {"a": 6.38, "b": 4.257, "c": 7.491}, "sites": [["Sc", "4c", 0.0215, 0.25, 0.1845], ["Ir", "4c", 0.2604, 0.25, 0.8882], ["Ga", "4c", 0.1584, 0.25, 0.5651]], "relaxed_in": "r²SCAN", "starting_structure": "a calculated one from the Alexandria database"}, "ground_state": {"method": "r²SCAN", "program": "dft", "energy_above_hull_meV_per_atom": 9, "magnetic_order": "none"}, "notes_on_the_results": {"notes": ["By Löwdin's projections in the DFT code, Ir's d orbitals hold 8.19 electrons, and dxy + dx²−y² − (dxz + dyz)/2 − dz² is −0.04, with z along the axis of Vzz. These counts move charge from anions to cations, so they compare only between sites with like neighbours, and to about 0.03 electron. A positive imbalance makes Vzz more positive, but uneven p orbitals, which aren't counted, often outweigh it.", "The gradient at Ir is less sure than the known error says.", "At Sc and Ga, a coarser mesh of k-points may change the gradient by up to a quarter, or by 0.04 × 10²¹ V/m² where it is small."]}, "run_times": {"this_property": ["r²SCAN single point with electric field gradients (12 atoms, 924 k-points): 2.9 min on 4 vCPUs (Intel Xeon).", "r²SCAN single point with electric field gradients on a coarser k-mesh as a check (12 atoms, 432 k-points): 32 s on 4 vCPUs (Intel Xeon).", "r²SCAN single point (12 atoms, 432 k-points): 50 s on 4 vCPUs (AMD EPYC).", "Together these used 17 vCPU-minutes."]}}